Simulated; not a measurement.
{"formula": "AmZn5", "space_group": "P6/mmm", "property": "magnetic ground state among collinear orders", "method": {"name": "r²SCAN", "program": "dft", "known_error": "On compounds of Ce, Yb and the actinides in our tests, it told rightly whether a magnet has a net moment or is an antiferromagnet in 29 of 41, and gave moments to 30 of 43 that have no magnetic order."}, "notes": ["The moments are spins alone, and a site's is that within a sphere whose radius is about 0.4 of its atom's shortest bond.", "The values with spin–orbit coupling rest on a further run, with no atom moved and the spins started along c. All the others leave it out.", "Nearly all the compounds of Am from which the hull is built are copies of like elements' compounds, so a missing competing phase is likelier than usual.", "A partly filled 5f shell has several states in r²SCAN, and a calculation can end in one that is up to 0.1 eV per atom above the lowest, with another gap and another ranking of the magnetic orders. In our tests, r²SCAN's volumes for metals with moments on americium ran from 4 to 15% too large. In our tests against measurement, r²SCAN bound trivalent americium too weakly, by about 0.8 eV for each Am atom, and tetravalent by 0.4. So it can make americium divalent where it really isn't.", "The moments on americium are the spins alone, without the orbital moment. In trivalent americium, the usual kind, the orbital moment cancels the spin, so americium may really have no moment.", "DFT can miss strong correlation in the 5f bands of americium, so the real states at the Fermi level may be quite different.", "r²SCAN can give a metal moments that are too large, or that the real one lacks, and can choose the wrong order."], "caution": "Some of these results are doubtful; see the notes after them.", "values": {"magnetic_order": "antiferromagnetic", "kind_of_order_is_decided_in_this_method": true, "net_moment_μB_per_formula_unit": 0.0, "site_moments_μB": {"Am": [6.44, -6.44]}, "with_spin_orbit": {"sizes_of_spin_moments_μB": {"Am": 6.2}}, "without_it_on_the_same_k_points": {"sizes_of_spin_moments_μB": {"Am": 6.45}}, "list_of_orders": [{"order": "spins opposed in none of the Am–Am pairs at 4.20 Å and 2/3 at 5.34 Å", "energy_meV_per_magnetic_atom": -46}, {"order": "the ground state's order (spins opposed in all of the Am–Am pairs at 4.20 Å and 2/3 at 5.34 Å)", "energy_meV_per_magnetic_atom": -45}, {"order": "spins opposed in all of the Am–Am pairs at 4.20 Å and none at 5.34 Å", "energy_meV_per_magnetic_atom": -43}, {"order": "parallel spins", "energy_meV_per_magnetic_atom": 0}]}, "structure": {"cell": {"a": 5.334, "c": 4.204}, "sites": [["Am", "1a", 0, 0, 0], ["Zn", "2c", "1/3", "2/3", 0], ["Zn", "3g", 0.5, 0, 0.5]], "relaxed_in": "r²SCAN", "starting_structure": "a guess, made by putting other elements into another crystal's structure, with its cell estimated from like compounds, by learned potentials and a fit to DFT's volumes"}, "ground_state": {"method": "r²SCAN", "program": "dft", "energy_above_hull_meV_per_atom": 0}, "notes_on_the_results": {"notes": ["By their coarse meshes of k-points, the list's energies can be several meV off.", "Spins are opposed in all of the Am–Am pairs at 4.20 Å and in 2/3 at 5.33 Å. The spins form alternating (101) layers, 3.1 Å apart.", "This is the lowest state found from four collinear starts. The list's distances and energies, per Am, are from rougher runs with fewer k-points, on the structure relaxed from parallel spins. With the two compared states relaxed and with the full k-points, this state lies 50 meV per Am below parallel spins. The order that is lowest in the list has no final run to set against this one, so the pattern of the opposed spins is in doubt.", "By our own fit to the orders' energies, the couplings compete. So a non-collinear order, which this search leaves out, is likely to be lower.", "In its magnetic order, a distortion strains the crystal by up to 0.5% and shifts atoms by up to 0.02 Å, which is averaged out in the structure that is given.", "Spin–orbit coupling takes the ground state's density of states at the Fermi level from 0.41 to 0.55 per eV per atom."]}}